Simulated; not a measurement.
{"formula": "CoPdO2", "space_group": "R-3m", "property": "relaxed structure and ground state", "method": {"name": "optB88-vdW", "program": "VASP 6.6.1", "in_general": "The crystal is relaxed with density functional theory in VASP, a plane-wave PAW code, using optB88-vdW, a nonlocal van der Waals functional, with spin. DFT starts from a learned potential's guess (PET-MAD or PET-OMat) where that lies near the starting structure, and from the starting structure too where the guess goes far. A few collinear magnetic orders are tried wherever a moment survives, and the relaxation keeps the starting symmetry unless such an order lowers it. All this is at 0 K, for perfectly ordered crystals, without zero-point energy, spin–orbit coupling or a Hubbard U. VASP gives the energies, forces and stresses, and our own optimiser moves the atoms and the cell, with the stress corrected for the finite cutoff."}, "structure": {"cell": {"a": 2.852, "c": 17.855}, "sites": [["Co", "3a", 0, 0, 0], ["Pd", "3b", 0, 0, 0.5], ["O", "6c", 0, 0, 0.3873]], "relaxed_in": "optB88-vdW", "starting_structure": "a calculated one from the Materials Project", "before_relaxation": {"space_group": "R-3m", "cell": {"a": 2.863, "c": 17.873}, "sites": [["Co", "3a", 0, 0, 0], ["Pd", "3b", 0, 0, 0.5], ["O", "6c", 0, 0, 0.3875]]}}, "values": {"volume_Å3_per_atom": 10.48, "density_g_per_cm3": 7.82, "formation_energy_eV_per_atom": -1.074, "band_gap_eV": 0.0, "magnetic_order": "none"}, "notes_on_the_results": {"notes": ["Relaxed CoPdO₂: space group R-3m, 4 atoms in the primitive cell, 10.48 Å³ per atom, 7.82 g/cm³", "Neighbours: Co has 6 O at 1.91 Å [CoO₆ octahedron, angles 83 to 97°]. Pd has 2 O at 2.01 Å (180° apart) and 6 Pd at 2.85 Å. O has 3 Co at 1.91 Å and 1 Pd at 2.01 Å. The shortest Co–Co distance is 2.85 Å and Co–Pd 3.40 Å.", "Formation energy: −1.074 eV per atom, from ferromagnetic hcp Co (space group P6_3/mmc), fcc Pd (space group Fm-3m, ferromagnetic in optB88-vdW, unlike the real metal) and O₂ molecules.", "Magnetism: no moments. No lower state came from starting with parallel or opposed spins.", "Band gap (optB88-vdW): none, so it is a metal. The density of states at the Fermi level, averaged over about 0.1 eV, is 0.16 per eV per atom."]}, "run_times": {"this_calculation": ["VASP, optB88-vdW single point, 15 runs (light settings): from 22 s (4 atoms, 432 k-points) to 2.2 min (8 atoms, 196 k-points, spin-polarised) on 16 vCPUs, summing to 15 min.", "The learned potential PET-OMat, finite-difference Hessian to precondition DFT's relaxation, 2 runs (4 atoms): 10 to 11 s each on 4 vCPUs (AMD EPYC).", "VASP, optB88-vdW relaxation, 2 runs (4 atoms, 3 steps): 2.2 min (512 k-points) and 3.9 min (2,700 k-points) on 16 vCPUs (AMD EPYC).", "VASP, optB88-vdW single point with band energies (4 atoms, 1,323 k-points, bands at 267 k-points): 80 s on 16 vCPUs (Intel Xeon).", "Together these used 6.0 vCPU-hours."]}}